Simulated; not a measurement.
{"formula": "CsZnPdF6", "space_group": "Imma", "property": "refractive index and optical absorption", "method": {"name": "r²SCAN by independent particles, moved to HSE06's gap, without excitons, local fields, phonons or spin–orbit coupling", "program": "dft", "known_error": "We have no test on magnets, and in our tests on 54 other crystals with direct gaps over 1.2 eV, it missed the refractive index measured below the gap by 3% on average."}, "notes": ["The onsets share the error of HSE06's gap. In our one test on a magnet of a 4d or 5d metal HSE06's gap was about 2 eV wider than the measured one, and in 44 magnetic insulators of 3d metals it missed by 0.7 eV on average.", "The remaining notes are on the crystal's structure and ground state.", "r²SCAN can choose the wrong magnetic order, or give one to a crystal that really has none."], "caution": "Some of these results are doubtful; see the notes after them.", "values": {"refractive_index_at_long_wavelengths": 1.72, "electronic_permittivity": 2.95, "refractive_index_at_589_nm": 1.81, "refractive_index_at_589_nm_by_polarisation": {"along a": 1.7, "along b": 2.02, "along c": 1.7}, "birefringence_at_long_wavelengths": 0.184, "birefringence_at_589_nm": 0.328, "abbe_number": null, "onset_of_direct_absorption_at_1_per_μm_eV": 2.75, "onset_above_band_gap_eV": 0.1, "onset_of_direct_absorption_at_10_per_μm_eV": 3.16, "direct_absorption_at_589_nm_per_μm": 0, "efficiency_of_an_ideal_solar_cell_0.5_μm_thick_by_direct_absorption_percent": 6.6}, "structure": {"cell": {"a": 7.207, "b": 7.887, "c": 10.389}, "sites": [["Cs", "4e", 0, 0.25, 0.6139], ["Zn", "4c", 0.25, 0.25, 0.25], ["Pd", "4a", 0, 0, 0], ["F", "4e", 0, 0.25, 0.3174], ["F", "4e", 0, 0.25, 0.9184], ["F", "16j", 0.1987, 0.0586, 0.1214]], "relaxed_in": "r²SCAN", "starting_structure": "a calculated one from the Alexandria database"}, "ground_state": {"method": "r²SCAN", "program": "dft", "energy_above_hull_meV_per_atom": 15, "magnetic_order": "antiferromagnetic"}, "notes_on_the_results": {"notes": ["Every transition is moved up by 1.71 eV, which makes the least direct gap 2.66 eV, as in HSE06. That is also its band gap, to within 0.02 eV.", "The transition across r²SCAN's least direct gap is forbidden or nearly so: its Kane energy 2|p|²/m is under 0.01 eV. The first transition at that point whose mean Kane energy is 1 eV or more lies 0.56 eV higher.", "Some polarisation reaches 1 per μm at 2.73 eV, and each has done so by 3.11 eV. But they don't all reach it at once until 3.89 eV. By axis, it is first reached at 2.78 eV along a, 3.10 eV along b and 2.73 eV along c.", "Up to 10 eV, the mean ε₂, smoothed by 0.1 eV, has 6 peaks, of which the lowest in energy and the most prominent are 4.4 at 3.3 eV, 1.4 at 4.6 eV, 2.5 at 6.5 eV and 1.1 at 8.0 eV.", "The mean index rises by 0.1245 from 656 to 486 nm, for an Abbe number of 6.5, which doesn't count, since the crystal absorbs at or near those wavelengths.", "Sunlight (AM1.5G) offers 4.5 mA/cm² above the band gap of 2.65 eV, of which a film 500 nm thick on a mirror, with no reflection at its front, absorbs 3.1. With only the radiative loss of a perfect absorber with that gap, a film's efficiency would be 6.6%. That is as uncertain as the absorption near the edge.", "The shift exceeds the gap that it corrects, so the strength of the absorption near the edge is uncertain. Where that absorption is strong, the index is uncertain too, even at long wavelengths. In a magnet one shift for all transitions is crude, and those within an ion's own shell, which colour many such crystals, are missing.", "The remaining notes are on the crystal's structure and ground state.", "Without a U, the gap in r²SCAN of a compound with moments on an open d shell can be several times too narrow."]}, "run_times": {"this_property": ["HSE06 single point with band energies (36 atoms, 18 k-points, bands at 7 k-points, spin-polarised): 1.9 min on 32 vCPUs (Intel Xeon).", "r²SCAN single point with independent-particle optics (36 atoms, 72 k-points, 36-point k-mesh for the optics, 302 bands, k·p interpolation between the k-points, spin-polarised): 1.9 min on 16 vCPUs (AMD EPYC).", "r²SCAN single point with independent-particle optics (36 atoms, 72 k-points, 1 k-point for the optics, 68 empty bands, spin-polarised): 54 s on 16 vCPUs (Intel Xeon).", "Together these used 1.8 vCPU-hours."]}}